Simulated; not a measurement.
{"material": "P6₃/mmc Nb₂GaC(0001) on Pm-3m BaNbO₃(100)", "family": "joints between two conductors", "design": {"substrate": "BaNbO3", "film": "Nb2GaC", "fit": 1}, "method": "One abrupt interface between two stoichiometric slabs in vacuum, at 0 K, with the film strained to the substrate. Indices are on the axes of each space group's standard setting. Each crystal was relaxed beforehand in r²SCAN+rVV10 in VASP. The learned potential PET-MAD ranked its faces and endings, and with D3 chose the arrangement, and but for magnetic metals and some other magnets set the film's thinning and inner displacements and each slab's far face, which DFT holds as they are. r²SCAN+rVV10 in our DFT code (PAW, 480 eV, dipole correction) relaxed up to 6 Å on each side of the interface, and the same atoms of each slab alone, for up to three pairs of endings. The values are those of the pair with the highest work of separation less the cost of its two cuts, which is the potential's less what the bare slabs gain in DFT.", "check_against_measurements": {"summary": "The works were compared with published values for 30 pairs. The 6 pairs of solid elements, whose values rest on estimated surface energies, were 0.27 J/m² off (root mean square), but the 24 of a metal on a carbide, nitride or boride, mostly measured as liquid drops and then raised by 28% (the median by which the solid metals' calculated surface energies exceed their liquids' measured surface tensions), were 1.3 J/m² too high on average, and their differences hardly beat predicting none (1.15 against 1.26 J/m²). The work functions of 41 faces, nearly all of elements, were 0.31 eV off, and 0.11 eV too low on average. Works between other compounds, and the distance, are unchecked. About a fifth of the library was added after this comparison: most of its magnets, ordered alloys and semimetals, every crystal of over 24 atoms, and those with Pr, Nd or a noble gas.", "properties": {"work of separation": {"bar": "missed, with an error in a change of 1.18 J/m², against a bar of 0.45 and 1.44 for predicting no change", "least_change_taken_as_resolved": "1.45 J/m²"}, "contact potential": {"bar": "missed, with an error in a change of 0.41 eV, against a bar of 0.30 and 0.82 for predicting no change", "least_change_taken_as_resolved": "0.45 eV"}}}, "warnings": ["BaNbO₃ is taken to have no magnetic order, and so has no spin here, whether or not r²SCAN would give it a moment.", "Nothing tests how far the two crystals would react in time, or whether this interface could be grown. Other faces, endings or oxygen contents can give very different values."], "substrate": {"formula": "BaNbO3", "space_group": "Pm-3m", "lattice_lengths_A": [4.087, 4.087, 4.087], "face": "(100)", "cells_in_the_ending": 1, "outer_planes_before_relaxing": "NbO₂, BaO at 2.0 Å", "on_the_relaxed_bare_face": "each element's outermost atom lies at a depth of 0.0 Å for O, 0.1 Å for Nb and 2.0 Å for Ba", "bare_work_function_eV": 2.4}, "film": {"formula": "Nb2GaC", "space_group": "P6_3/mmc", "lattice_lengths_A": [3.126, 3.126, 13.54], "face": "(0001)", "cells_in_the_ending": 1, "outer_planes_before_relaxing": "Nb, C at 1.2 Å, Nb at 2.5 Å", "on_the_relaxed_bare_face": "each element's outermost atom lies at a depth of 0.0 Å for Nb, 1.2 Å for C and 4.6 Å for Ga", "note": "The lattice lengths are the unstrained crystal's, and the bare levels the strained film's.", "bare_work_function_eV": 4.78}, "fit": "12 cells of Nb₂GaC(0001) on 6 of BaNbO₃(100), with [11-20] along [012], in 100.2 Å² and 186 atoms; the film is strained by +2.8% and −4.0% in the plane and +0.7% along its normal", "values": {"work_of_separation_J_per_m2": 2.63, "shortest_distance_across_A": 2.13, "contact_potential_eV": 2.38}, "standard_errors": {}, "definitions": {"work_of_separation_J_per_m2": "The energy to part the interface into two relaxed slabs, with the film still strained.", "shortest_distance_across_A": "The shortest distance between an atom of the substrate and one of the film.", "contact_potential_eV": "The film's work function less the substrate's, on the bare faces that join."}, "search": ["the learned potential PET-MAD, with D3's dispersion, relaxed 32 placings of 4 pairs of endings, and has a work of separation of 3.03 J/m² for this one", "BaNbO₃ ends, before relaxing and in one cell of its face, in NbO₂, BaO at 2.0 Å", "Nb₂GaC ends, before relaxing and in one cell of its face, in Nb, C at 1.2 Å, Nb at 2.5 Å"], "other_endings": [], "bonding": "shortest distance across 2.13 Å (Nb–O, the film's atom first); contacts within 1.17 times their covalent radii and 0.7 Å of both atoms' shortest: Nb–O 12.0 per nm² at 2.13–2.47 Å, Nb–Nb 10.0 per nm² at 2.56–2.81 Å", "structure": {"cell_A": [[4.087, 8.174, 0.0], [-8.174, 8.174, 0.0], [0.0, 0.0, 38.4]], "symbols": "Ba O Nb O O Ba O Nb O O Ba O Nb O O Ba O Nb O O Ba O Nb O O Ba O Nb O O Ba O Nb O O Ba O Nb O O Ba O Nb O O Ba O Nb O O Ba O Nb O O Ba O Nb O O Ba O Nb O O Ba O Nb O O Ba O Nb O O Ba O Nb O O Ba O Nb O O Ba O Nb O O Ga Nb C Nb Ga Nb C Nb Ga Nb C Nb Ga Nb C Nb Ga Nb C Nb Ga Nb C Nb Ga Nb C Nb Ga Nb C Nb Ga Nb C Nb Ga Nb C Nb Ga Nb C Nb Ga Nb C Nb Ga Nb C Nb Ga Nb C Nb Ga Nb C Nb Ga Nb C Nb Ga Nb C Nb Ga Nb C Nb Ga Nb C Nb Ga Nb C Nb Ga Nb C Nb Ga Nb C Nb Ga Nb C Nb Ga Nb C Nb", "substrate_atoms": 90, "positions_from_the_learned_potential_A": [[-4.08, 4.09, 7.33], [-2.05, 6.13, 7.25], [-2.04, 6.13, 9.26], [-4.09, 6.13, 9.26], [-2.04, 4.08, 9.26], [-0.0, 12.26, 11.34], [-2.04, 6.13, 11.31], [-2.04, 6.12, 13.38], [-4.08, 6.12, 13.38], [-2.04, 4.09, 13.35], [-0.02, 12.25, 15.43], [-1.94, 6.08, 15.42], [-2.26, 6.09, 17.62], [-4.17, 6.17, 17.52], [-2.47, 4.03, 17.55], [-4.08, 8.17, 7.33], [-2.05, 10.21, 7.25], [-2.04, 10.22, 9.26], [-4.09, 10.22, 9.26], [-2.04, 8.17, 9.26], [-4.09, 8.17, 11.34], [-2.04, 10.22, 11.31], [-2.05, 10.21, 13.36], [-4.09, 10.22, 13.34], [-2.04, 8.16, 13.36], [-4.14, 8.19, 15.48], [-2.04, 10.22, 15.34], [-2.01, 10.14, 17.48], [-4.08, 10.21, 17.52], [-2.29, 8.12, 17.45], [-4.08, 12.26, 7.33], [-2.05, 14.3, 7.25], [-2.04, 14.3, 9.26], [-4.09, 14.3, 9.26], [-2.04, 12.26, 9.26], [-4.09, 12.26, 11.34], [-2.04, 14.3, 11.31], [-2.04, 14.3, 13.38], [-4.09, 14.31, 13.38], [-2.04, 12.26, 13.34], [-4.05, 12.25, 15.49], [-2.05, 14.3, 15.38], [-2.05, 14.3, 17.56], [-4.01, 14.26, 17.53], [-1.92, 12.18, 17.49], [-8.17, 8.17, 7.33], [-6.13, 10.21, 7.25], [-6.13, 10.22, 9.26], [-0.0, 2.04, 9.26], [-6.13, 8.17, 9.26], [4.08, 8.17, 11.34], [-6.13, 10.22, 11.31], [-6.13, 10.23, 13.36], [0.0, 2.05, 13.35], [-6.13, 8.17, 13.34], [-8.16, 8.19, 15.44], [-6.13, 10.23, 15.35], [-6.17, 10.3, 17.48], [-0.02, 2.56, 17.49], [-6.25, 8.25, 17.46], [0.01, 4.09, 7.33], [2.04, 6.13, 7.25], [2.04, 6.13, 9.26], [-0.0, 6.13, 9.26], [-6.13, 12.26, 9.26], [-0.0, 4.08, 11.34], [2.04, 6.13, 11.31], [2.04, 6.14, 13.39], [0.0, 6.13, 13.32], [2.05, 4.1, 13.37], [0.01, 4.17, 15.47], [1.95, 6.18, 15.43], [2.24, 6.19, 17.64], [-0.01, 6.06, 18.15], [-5.89, 12.31, 17.49], [0.01, 8.17, 7.33], [2.04, 10.21, 7.25], [2.04, 10.22, 9.26], [-0.0, 10.22, 9.26], [2.04, 8.17, 9.26], [-0.0, 8.17, 11.34], [2.04, 10.22, 11.31], [-2.04, 2.04, 13.39], [0.0, 10.21, 13.35], [2.05, 8.18, 13.35], [-0.02, 8.1, 15.44], [2.04, 10.22, 15.38], [2.04, 10.22, 17.57], [0.01, 9.65, 17.51], [2.46, 8.24, 17.56], [-0.28, 10.66, 31.15], [-0.15, 8.85, 29.04], [1.33, 9.76, 27.81], [-0.24, 10.68, 26.57], [-0.09, 8.88, 24.4], [-0.24, 10.75, 22.19], [1.34, 9.82, 20.99], [-0.12, 9.12, 19.64], [-1.99, 13.39, 31.15], [-1.86, 11.57, 29.04], [-0.37, 12.49, 27.81], [-1.94, 13.4, 26.57], [-1.79, 11.61, 24.4], [-1.96, 13.41, 22.23], [-0.35, 12.56, 21.0], [-1.86, 11.77, 19.69], [-7.78, 7.94, 31.15], [-3.56, 14.3, 29.04], [-6.16, 7.04, 27.81], [-7.73, 7.96, 26.57], [-3.5, 14.33, 24.4], [-7.74, 7.93, 22.22], [-6.17, 6.97, 21.03], [-3.68, 14.27, 19.77], [-1.31, 2.49, 31.15], [2.91, 8.85, 29.04], [0.31, 1.59, 27.81], [-1.26, 2.51, 26.57], [2.97, 8.88, 24.4], [-1.23, 2.5, 22.2], [0.3, 1.46, 20.9], [2.8, 8.68, 19.74], [-1.65, 7.94, 31.15], [-1.52, 6.12, 29.04], [-0.03, 7.04, 27.81], [-1.6, 7.96, 26.57], [-1.45, 6.16, 24.4], [-1.6, 8.06, 22.26], [-0.04, 7.25, 21.12], [-1.39, 6.17, 20.0], [-3.35, 10.66, 31.15], [-3.22, 8.85, 29.04], [-1.73, 9.76, 27.81], [-3.3, 10.68, 26.57], [-3.16, 8.88, 24.4], [-3.33, 10.68, 22.14], [-1.73, 9.83, 20.92], [-3.11, 8.84, 19.6], [-5.05, 13.39, 31.15], [-4.92, 11.57, 29.04], [-3.43, 12.49, 27.81], [-5.01, 13.4, 26.57], [-4.86, 11.61, 24.4], [-5.03, 13.31, 22.24], [-3.48, 12.47, 20.94], [-5.03, 11.56, 19.61], [1.42, 7.94, 31.15], [1.55, 6.12, 29.04], [3.04, 7.04, 27.81], [1.47, 7.96, 26.57], [1.61, 6.16, 24.4], [1.46, 8.01, 22.29], [2.97, 6.98, 21.12], [1.38, 6.08, 20.02], [-3.01, 5.21, 31.15], [-2.88, 3.4, 29.04], [-1.39, 4.31, 27.81], [-2.96, 5.23, 26.57], [-2.82, 3.43, 24.4], [-2.95, 5.25, 22.27], [-1.32, 4.29, 21.01], [-2.8, 3.57, 19.73], [-4.71, 7.94, 31.15], [-4.58, 6.12, 29.04], [-3.09, 7.04, 27.81], [-4.67, 7.96, 26.57], [-4.52, 6.16, 24.4], [-4.65, 7.98, 22.18], [-3.04, 7.1, 21.06], [-4.47, 6.16, 19.75], [-6.41, 10.66, 31.15], [-6.28, 8.85, 29.04], [-4.8, 9.76, 27.81], [-6.37, 10.68, 26.57], [-6.22, 8.88, 24.4], [-6.36, 10.61, 22.15], [-4.78, 9.73, 20.81], [-6.26, 8.67, 19.67], [0.06, 5.21, 31.15], [0.19, 3.4, 29.04], [1.68, 4.31, 27.81], [0.1, 5.23, 26.57], [0.25, 3.43, 24.4], [0.12, 5.17, 22.31], [1.62, 4.18, 20.94], [0.17, 3.12, 19.61]], "relaxed_positions_A": [[-4.08, 4.09, 7.33], [-2.05, 6.13, 7.25], [-2.04, 6.13, 9.26], [-4.09, 6.13, 9.26], [-2.04, 4.08, 9.26], [-0.0, 12.26, 11.34], [-2.04, 6.13, 11.31], [-2.04, 6.12, 13.38], [-4.08, 6.11, 13.37], [-2.04, 4.08, 13.35], [-0.03, 12.23, 15.45], [-1.92, 6.09, 15.41], [-2.27, 6.11, 17.63], [-4.19, 6.17, 17.56], [-2.5, 4.03, 17.57], [-4.08, 8.17, 7.33], [-2.05, 10.21, 7.25], [-2.04, 10.22, 9.26], [-4.09, 10.22, 9.26], [-2.04, 8.17, 9.26], [-4.09, 8.17, 11.34], [-2.04, 10.22, 11.31], [-2.04, 10.21, 13.36], [-4.09, 10.22, 13.38], [-2.04, 8.16, 13.36], [-4.14, 8.14, 15.42], [-1.88, 10.19, 15.33], [-2.16, 10.15, 17.46], [-4.08, 10.24, 16.88], [-2.4, 8.13, 17.47], [-4.08, 12.26, 7.33], [-2.05, 14.3, 7.25], [-2.04, 14.3, 9.26], [-4.09, 14.3, 9.26], [-2.04, 12.26, 9.26], [-4.09, 12.26, 11.34], [-2.04, 14.3, 11.31], [-2.05, 14.3, 13.37], [-4.1, 14.32, 13.37], [-2.05, 12.26, 13.34], [-4.07, 12.31, 15.41], [-2.05, 14.3, 15.4], [-2.04, 14.28, 17.61], [-3.99, 14.3, 17.56], [-1.9, 12.16, 17.51], [-8.17, 8.17, 7.33], [-6.13, 10.21, 7.25], [-6.13, 10.22, 9.26], [-0.0, 2.04, 9.26], [-6.13, 8.17, 9.26], [4.08, 8.17, 11.34], [-6.13, 10.22, 11.31], [-6.14, 10.23, 13.36], [-0.02, 2.05, 13.31], [-6.14, 8.17, 13.34], [-8.15, 8.2, 15.45], [-6.28, 10.25, 15.33], [-6.09, 10.3, 17.47], [0.03, 2.56, 17.57], [-6.23, 8.27, 17.5], [0.01, 4.09, 7.33], [2.04, 6.13, 7.25], [2.04, 6.13, 9.26], [-0.0, 6.13, 9.26], [-6.13, 12.26, 9.26], [-0.0, 4.08, 11.34], [2.04, 6.13, 11.31], [2.03, 6.14, 13.38], [-0.0, 6.13, 13.31], [2.04, 4.1, 13.35], [0.0, 4.15, 15.48], [1.93, 6.14, 15.42], [2.27, 6.19, 17.65], [-0.01, 6.08, 18.13], [-5.78, 12.31, 17.51], [0.01, 8.17, 7.33], [2.04, 10.21, 7.25], [2.04, 10.22, 9.26], [-0.0, 10.22, 9.26], [2.04, 8.17, 9.26], [-0.0, 8.17, 11.34], [2.04, 10.22, 11.31], [-2.04, 2.04, 13.38], [0.01, 10.21, 13.31], [2.04, 8.17, 13.36], [-0.01, 8.12, 15.47], [2.03, 10.23, 15.38], [2.04, 10.23, 17.6], [-0.04, 9.64, 17.55], [2.47, 8.23, 17.56], [-0.26, 10.65, 31.21], [-0.13, 8.84, 29.1], [1.36, 9.75, 27.87], [-0.22, 10.67, 26.63], [-0.07, 8.87, 24.46], [-0.22, 10.72, 22.24], [1.34, 9.78, 21.03], [-0.15, 9.14, 19.62], [-1.96, 13.37, 31.21], [-1.83, 11.56, 29.1], [-0.35, 12.48, 27.87], [-1.92, 13.39, 26.63], [-1.77, 11.6, 24.46], [-1.96, 13.39, 22.28], [-0.34, 12.53, 21.02], [-1.87, 11.71, 19.74], [-7.75, 7.93, 31.21], [-3.54, 14.29, 29.1], [-6.14, 7.03, 27.87], [-7.71, 7.94, 26.63], [-3.47, 14.32, 24.46], [-7.74, 7.94, 22.26], [-6.16, 6.99, 21.08], [-3.66, 14.28, 19.86], [-1.28, 2.48, 31.21], [2.93, 8.84, 29.1], [0.34, 1.58, 27.87], [-1.24, 2.49, 26.63], [3.0, 8.87, 24.46], [-1.23, 2.49, 22.23], [0.32, 1.47, 20.91], [2.79, 8.69, 19.77], [-1.62, 7.93, 31.21], [-1.49, 6.11, 29.1], [-0.01, 7.03, 27.87], [-1.58, 7.94, 26.63], [-1.43, 6.15, 24.46], [-1.59, 8.03, 22.31], [-0.03, 7.21, 21.16], [-1.41, 6.18, 20.04], [-3.33, 10.65, 31.21], [-3.2, 8.84, 29.1], [-1.71, 9.75, 27.87], [-3.28, 10.67, 26.63], [-3.13, 8.87, 24.46], [-3.31, 10.67, 22.21], [-1.72, 9.81, 21.01], [-3.1, 8.8, 19.74], [-5.03, 13.37, 31.21], [-4.9, 11.56, 29.1], [-3.41, 12.48, 27.87], [-4.98, 13.39, 26.63], [-4.84, 11.6, 24.46], [-5.03, 13.33, 22.31], [-3.46, 12.47, 20.98], [-5.0, 11.54, 19.7], [1.44, 7.93, 31.21], [1.57, 6.11, 29.1], [3.06, 7.03, 27.87], [1.49, 7.94, 26.63], [1.63, 6.15, 24.46], [1.46, 7.99, 22.34], [2.98, 6.99, 21.16], [1.4, 6.08, 20.06], [-2.99, 5.2, 31.21], [-2.86, 3.39, 29.1], [-1.37, 4.3, 27.87], [-2.94, 5.22, 26.63], [-2.79, 3.42, 24.46], [-2.94, 5.22, 22.32], [-1.33, 4.28, 21.03], [-2.8, 3.51, 19.78], [-4.69, 7.93, 31.21], [-4.56, 6.11, 29.1], [-3.07, 7.03, 27.87], [-4.64, 7.94, 26.63], [-4.5, 6.15, 24.46], [-4.66, 7.96, 22.26], [-3.04, 7.06, 21.13], [-4.49, 6.16, 19.85], [-6.39, 10.65, 31.21], [-6.26, 8.84, 29.1], [-4.77, 9.75, 27.87], [-6.35, 10.67, 26.63], [-6.2, 8.87, 24.46], [-6.36, 10.6, 22.2], [-4.77, 9.72, 20.93], [-6.2, 8.66, 19.69], [0.08, 5.2, 31.21], [0.21, 3.39, 29.1], [1.7, 4.3, 27.87], [0.13, 5.22, 26.63], [0.27, 3.42, 24.46], [0.14, 5.15, 22.36], [1.66, 4.18, 20.98], [0.19, 3.15, 19.66]], "largest_force_eV_per_A": 0.038}, "run_times": ["structure search with the learned potential PET-MAD and D3 (186 atoms): 319 s on 16 vCPUs (AMD EPYC).", "r²SCAN+rVV10 relaxation of a slab in our DFT code, 4 runs (90 to 186 atoms): 255 to 6,675 s each on 16 vCPUs (Intel Xeon).", "r²SCAN+rVV10 single point of a slab in our DFT code (186 atoms): 1,534 s on 60 vCPUs (Intel Xeon).", "r²SCAN+rVV10 single point of a slab in our DFT code (90 atoms): 493 s on 16 vCPUs (Intel Xeon).", "r²SCAN+rVV10 relaxation of a slab in our DFT code (96 atoms): 62 s on 16 vCPUs (Intel Xeon).", "r²SCAN+rVV10 single point of a slab in our DFT code (96 atoms): 81 s on 16 vCPUs (Intel Xeon)."]}